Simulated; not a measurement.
{"formula": "Y3Pd2Zn", "space_group": "P4/mmm", "property": "electric field gradients and quadrupole couplings", "method": {"name": "r²SCAN", "program": "our DFT code", "known_error": "In our tests on 74 crystals, 83 quadrupole couplings of various elements lay typically 10% from the measured ones, and within 25% four times in five, though small ones can be far off."}, "notes": ["The gradients are for atoms at rest. Vzz is the tensor's principal value of largest size. A coupling is the size of eQVzz/h, for the isotope's tabulated quadrupole moment Q (Stone, IAEA, INDC(NDS)-0833, 2021). A site's number counts its element's sites in the structure's order.", "The gradient at Pd is what is left of large parts that cancel. In our repeats of gradients over 0.3 × 10²¹ V/m² that passed our other checks, our DFT code's and VASP's sizes differed by over a quarter at 3 of 36 sites of Pd and 12 of 55 of Pt."], "caution": "Some of these results are doubtful; see the notes after them.", "values": {"sites": {"Y1": {"Vzz_1e21_V_per_m2": 1.79, "asymmetry": 0.0}, "Y2": {"Vzz_1e21_V_per_m2": 0.37, "asymmetry": 0.0}, "Pd": {"Vzz_1e21_V_per_m2": -1.74, "asymmetry": 0.0, "isotope": "105Pd", "quadrupole_coupling_size_MHz": 27.8, "highest_NQR_line_MHz": 8.33}, "Zn": {"Vzz_1e21_V_per_m2": 1.85, "asymmetry": 0.0, "Vzz_axis": "along c", "isotope": "67Zn", "quadrupole_coupling_size_MHz": 5.45, "highest_NQR_line_MHz": 1.63}}}, "structure": {"cell": {"a": 3.538, "c": 10.43}, "sites": [["Y", "1a", 0, 0, 0], ["Y", "2g", 0, 0, 0.329], ["Pd", "2h", 0.5, 0.5, 0.1659], ["Zn", "1d", 0.5, 0.5, 0.5]], "relaxed_in": "r²SCAN", "starting_structure": "a calculated one from the Alexandria database"}, "ground_state": {"method": "r²SCAN", "program": "our DFT code", "energy_above_hull_meV_per_atom": 20, "magnetic_order": "none"}, "notes_on_the_results": {"notes": ["At Y1, Y2 and Pd, a coarser mesh of k-points may change the gradient by up to a quarter, or by 0.04 × 10²¹ V/m² where it is small."]}, "run_times": {"this_property": ["Our DFT code, r²SCAN single point with electric field gradients (6 atoms, 3,072 k-points): 10 s on 16 vCPUs (AMD EPYC).", "Our DFT code, r²SCAN single point with electric field gradients (6 atoms, 1,352 k-points): 20 s on 4 vCPUs (AMD EPYC).", "Together these used 4.0 vCPU-minutes."]}}